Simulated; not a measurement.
{"material": "amorphous Ti₄₂Ta₄₀Si₁₁Ba₇ oxide", "nominal_atomic_percent": {"Ba": 2.24, "O": 68.05, "Si": 3.51, "Ta": 12.78, "Ti": 13.42}, "how_its_cells_were_made": "The learned potential PET-MAD-S 1.6 cooled 6 melts of about 100 atoms (starting temperature 3900 to 4500 K) at 85 to 98 K/ps, with its pressure corrected to DFT's, to 45% of their starting temperature, and then to 300 K in a few ps. VASP, in r²SCAN+rVV10 without spin, then relaxed each glass's atoms and volume at 0 K. Springs kept the hot anions from pairing. So fast a quench leaves more disorder than a real glass has, and the composition may really crystallise or unmix.", "cell": "Number 2 of 6. One cell's values scatter about the glass's.", "atoms_in_the_cell": {"Ba": 2, "O": 71, "Si": 3, "Ta": 14, "Ti": 14}, "structure": {"method": "A learned potential's quench, last relaxed in r²SCAN+rVV10 by our DFT code.", "cubic_cell_side_angstrom": 11.348, "positions_angstrom": {"Ba": [[2.53, 2.27, 0.39], [2.38, 8.27, 8.84]], "O": [[2.98, 3.18, 5.46], [8.24, 5.62, 5.38], [0.46, 7.26, 4.1], [5.32, 1.36, 0.98], [7.26, 9.09, 3.82], [8.64, 6.16, 8.13], [5.05, 0.25, 3.62], [7.31, 10.51, 8.55], [11.1, 3.58, 0.37], [10.86, 6.18, 1.59], [8.35, 1.29, 6.99], [4.29, 9.13, 5.2], [7.13, 1.92, 9.18], [5.36, 1.07, 7.5], [8.45, 2.76, 0.91], [1.88, 4.85, 0.53], [4.19, 0.54, 9.99], [9.45, 8.09, 5.56], [6.55, 3.43, 2.79], [11.29, 0.55, 11.27], [6.6, 8.18, 9.03], [1.73, 8.39, 6.17], [10.15, 1.76, 2.35], [6.01, 10.33, 11.16], [6.63, 10.66, 5.79], [1.06, 2.15, 9.57], [11.2, 1.48, 7.44], [0.05, 9.68, 9.95], [4.68, 5.53, 1.29], [4.57, 9.82, 7.98], [3.05, 2.13, 7.86], [7.66, 5.65, 1.44], [9.84, 1.98, 9.67], [11.09, 4.85, 9.33], [9.87, 8.71, 0.81], [8.92, 7.28, 3.12], [9.03, 8.57, 9.4], [3.66, 8.1, 0.07], [9.69, 0.56, 4.9], [6.37, 6.4, 3.73], [1.53, 1.38, 2.88], [3.79, 2.7, 2.91], [3.02, 11.23, 6.31], [0.33, 2.31, 4.84], [4.45, 3.39, 10.17], [10.07, 10.81, 8.29], [3.82, 6.09, 9.84], [4.94, 8.97, 2.49], [2.46, 9.6, 3.34], [11.12, 8.36, 7.73], [9.76, 3.57, 7.14], [3.69, 4.69, 7.58], [7.6, 7.93, 0.07], [1.41, 9.38, 0.87], [2.45, 7.11, 2.04], [1.48, 4.53, 3.38], [6.22, 4.02, 7.71], [9.47, 6.16, 10.85], [1.24, 3.9, 7.3], [3.62, 10.83, 0.9], [7.51, 1.03, 3.25], [6.54, 2.11, 5.45], [6.71, 8.03, 6.26], [0.73, 10.74, 4.9], [10.85, 10.62, 2.39], [11.02, 5.97, 6.35], [1.23, 6.86, 10.68], [6.54, 5.53, 9.92], [8.61, 11.03, 10.65], [9.06, 3.02, 4.51], [1.89, 11.05, 8.75]], "Si": [[4.87, 0.09, 0.04], [10.33, 9.26, 8.77], [2.79, 3.49, 7.03]], "Ta": [[7.86, 6.79, 9.7], [3.24, 6.22, 0.31], [3.73, 0.37, 8.06], [5.57, 9.85, 4.07], [2.4, 9.82, 5.23], [7.77, 7.43, 4.75], [0.07, 5.47, 11.09], [3.23, 9.12, 1.66], [11.32, 0.58, 3.64], [9.02, 7.07, 1.31], [11.31, 3.17, 8.44], [8.5, 0.74, 8.98], [11.13, 10.06, 0.59], [4.95, 4.67, 9.08]], "Ti": [[10.05, 2.17, 0.43], [9.36, 5.34, 6.7], [6.25, 9.36, 7.48], [11.18, 7.69, 5.91], [6.62, 2.34, 7.33], [0.33, 0.4, 9.15], [1.01, 6.23, 2.83], [5.38, 1.88, 2.75], [7.63, 0.73, 5.19], [8.42, 2.52, 2.82], [2.11, 2.93, 3.9], [6.2, 5.26, 2.37], [10.13, 2.15, 5.8], [7.45, 9.59, 10.35]]}}, "density": {"method": "The volume that VASP's r²SCAN+rVV10 gave after the learned potential's quench.", "known_error": "It was 4% from the measured density (root mean square) in 45 oxide glasses and dense films.", "g_per_cm3": 5.34}, "thermal_conductivity": {"method": "Calculated by the harmonic theory of Allen and Feldman, in r²SCAN+rVV10 without spin, by our plane-wave PAW DFT code. That relaxed the cell's atoms again at its volume, to 0.003 eV/Å, and found its force constants by perturbation theory, at 500 eV and Γ. They were interpolated to 4×4×4 wavevectors, with the long-ranged forces of the Born charges. A mode's diffusivity sums its couplings to the others by the heat flux, and we gave that sum's delta function a Gaussian's standard deviation of 1.1 meV, which is four spacings of the lower half of the modes. The modes have Bose–Einstein statistics, and the structure is frozen at every temperature. Anharmonicity, the long free paths of sound waves, any electrons' heat and a film's interfaces are left out.", "known_error": "It usually reads low, and it failed its check on films. For about 55 bulk oxide glasses at room temperature, it gave a median 0.8 of the measured value, and 0.65 to 1.1 for eight in ten. About a quarter of those were measured as diffusivities, which we multiplied by our own heat capacities. For 19 oxide and nitride films the median was 0.8 too, but that range was 0.5 to 1.6, and it predicted the changes between one laboratory's films no better than assuming none. In–Zn and In–Ga–Zn oxides read 0.45 to 0.75, and no oxide of Hf or Zr could be checked. Other temperatures are nearly unchecked, and the cold values can be much lower still, as Si₃N₄'s was at 100 K.", "at_300_k_w_per_m_k": 0.699, "along_x_y_and_z_at_300_k_w_per_m_k": [0.714, 0.639, 0.743], "by_temperature_w_per_m_k": {"100 K": 0.352, "150 K": 0.481, "200 K": 0.576, "250 K": 0.646, "300 K": 0.699, "400 K": 0.769, "500 K": 0.81, "600 K": 0.836}}, "dielectric_response": {"method": "Perturbation theory in r²SCAN+rVV10 by our DFT code, on a shifted 2×2×2 mesh, with the ions' part from the harmonic modes at Γ. One soft mode can dominate that part in a cell.", "known_error": "These weren't themselves checked against measurements. In 356 oxide cells both constants were a median 2% above those of a method in VASP, whose static constant erred by about 25% against measured oxides. That one was 1.6 to 1.8 times too high for five of nine films with much La or Zr, and only 0.4 to 0.6 of the four highest measured constants, those of Nb₂O₅, SrTa₂O₆, LaLuO₃ and a bismuth borate.", "electronic_dielectric_constant": 4.12, "static_dielectric_constant": 18.6, "mean_born_charges_e": {"Ba": 3.0, "O": -2.42, "Si": 3.94, "Ta": 6.28, "Ti": 4.7}}, "run_times": ["r²SCAN+rVV10 relaxation, perturbation theory with a field and Allen–Feldman sums in our DFT code (104 atoms): 713 s on 16 vCPUs (AMD EPYC)."]}